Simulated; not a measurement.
{"formula": "In2Te3", "space_group": "I4_1md", "property": "point defect", "of": {"defect": "interstitial H"}, "method": {"name": "HSE06 supercell at one k-point, with the atoms held where r²SCAN+rVV10 left them after a search in PBEsol, and corrected for its size", "program": "VASP 6.6.1, with our DFT code for the band gap and the permittivities, and pydefect 0.10.1 for the correction", "known_error": "Hydrogen's levels were 0.09 eV from measured ones on average in eight semiconductors."}, "notes": ["Charges from +1 to −1 were calculated, in a supercell of 50 atoms whose images lie 12.4 Å apart. There, at one mean-value k-point, away from Γ, VASP relaxed 13 defect structures with PBEsol, and then, with r²SCAN+rVV10, the best at each charge that the defect held. A relaxation stops, often at its first step in the second functional, once it is predicted to gain under 4 meV more in the first or 8 meV in the second, and that gain is counted. One that runs out of steps may have up to 50 meV left. The size correction (after Kumagai and Oba) uses a static permittivity of 8.1 to 9.8 by axis.", "Only its likeliest places were calculated, so a lower one may have been missed. Only the nearest neighbours are listed, so longer bonds may be left out.", "The remaining notes are on the crystal's structure and ground state.", "The gap in r²SCAN+rVV10 is typically 20 to 30% too narrow, by our tests.", "With spin–orbit coupling a gap in r²SCAN+rVV10 is usually too narrow, so it needn't be nearer the real one than the gap without."], "caution": "Some of these results are doubtful; see the notes after them.", "values": {"host_band_gap_eV": 1.92, "stable_charges": [1, -1], "transition_levels": [{"charges": "+1/-1", "above_valence_band_eV": 1.17, "below_conduction_band_eV": 0.74}]}, "structure": {"cell": {"a": 8.071, "c": 12.424}, "sites": [["In", "8b", 0, 0.2342, 0], ["Te", "4a", 0, 0, 0.6119], ["Te", "8b", 0, 0.2385, 0.2251]], "relaxed_in": "r²SCAN+rVV10", "starting_structure": "a calculated one from the Alexandria database"}, "ground_state": {"method": "r²SCAN+rVV10", "program": "our DFT code", "energy_above_hull_meV_per_atom": 39, "magnetic_order": "none"}, "notes_on_the_results": {"notes": ["VASP then ran HSE06 on four of the defect's structures and on the perfect cell, with the atoms held. Those are the states that were stable in r²SCAN or might become so, and the hybrid hasn't tested any other charge. The valence-band top is the perfect cell's highest level, moved by r²SCAN's step from its k-point to the true top, and the gap of 1.9 eV is HSE06's by our DFT code. These values leave out spin–orbit coupling, which narrows the ground state's gap by 0.21 eV.", "As the Fermi level rises through the gap, the defect's charge goes from +1 to −1. (+1/−1) lies 1.17 eV above the valence-band top and 0.74 eV below the conduction-band bottom. It takes more than one electron at once (negative U), and there the charge 0 lies 0.26 eV higher.", "Counting from the valence-band top, the study from r²SCAN+rVV10's energies, in the same gap, has (+1/−1) at 1.04 eV.", "At a charge of +1, it has 1 Te at 1.68 Å. At a charge of −1, it has 1 In at 1.80 Å, and one Te atom has moved 0.9 Å away from it.", "At a charge of −1 at least one starting structure didn't settle, or rearranged the whole cell, and is left out.", "The remaining notes are on the crystal's structure and ground state.", "The crystal lies 39 meV per atom above another structure of this formula, one from our own calculations in space group Cc."]}, "run_times": {"this_property": ["Our DFT code, r²SCAN single point, 2 runs (10 atoms): 11 s (3×3×3 k-mesh) and 19 s (5×5×5 k-mesh) on 4 vCPUs (AMD EPYC).", "Our DFT code, r²SCAN single point with band energies, 2 runs (10 atoms, 3×3×3 k-mesh): 14 s (bands at 8 k-points) and 30 s (bands at 37 k-points) on 4 vCPUs (AMD EPYC).", "Our DFT code, HSE06 single point with band energies (10 atoms, 3×3×3 k-mesh, bands at 1 k-point): 50 s on 16 vCPUs (AMD EPYC).", "Our DFT code, r²SCAN single point with band energies (10 atoms, 75 k-points, bands at 4 k-points): 13 s on 4 vCPUs (AMD EPYC).", "Our DFT code, r²SCAN DFPT Γ-point phonons, permittivity and Born charges with their ground state (10 atoms, 75 k-points, further k-points of its own for the field's response): 72 s on 16 vCPUs (AMD EPYC).", "pydefect, finite-size charge corrections, 19 runs: 2 to 3 s each on 4 vCPUs (AMD EPYC), summing to 46 s.", "Its runs, timed or not, include those on the perfect crystal, and the semilocal search for the defect's structures."]}}